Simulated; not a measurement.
{"formula": "TiWMnFe", "space_group": "F-43m", "property": "magnetocrystalline anisotropy and orbital moments", "method": {"name": "r²SCAN with spin–orbit coupling, in the projected form, by second variation, summed by tetrahedra", "program": "dft", "known_error": "On 20 ferromagnetic metals in our tests, given their measured structures and orders, it had the measured easy direction for 16 and the anisotropy constant within a factor of two for 10, but another order can reverse its sign. r²SCAN has no unique form for spins that can tilt. On 60 random magnets with small cells, in the DFT code but with smearing, older PAW data and coarser k-meshes, the spin–orbit part in its multicollinear form, which we trust less, differed from the projected form's by a median of 21%, and had the other sign for 6. In the projected form, second variation came within 10% of self-consistent runs for 56 of the 58 of those that had both."}, "notes": ["With so heavy an element, second variation can be a third off a self-consistent result.", "The anisotropy is for 0 K, and includes the dipolar energy. We haven't tested the orbital moments against measurements.", "The remaining notes are on the crystal's structure and ground state.", "r²SCAN puts the magnetic metals Cr, Fe and Co too low in energy beside many of their compounds, so one that has been made can seem unstable, most of all where that element is among its competing phases.", "r²SCAN can give a metal moments that are too large, or that the real one lacks, and can choose the wrong order."], "values": {"anisotropy_constant_MJ_per_m3": 2.23, "anisotropy_energy_meV_per_magnetic_atom": 0.73, "easy_axis": "c", "direction_is_clear_of_the_k_point_error": true, "orbital_moments_μB": {"spins along c": {"Fe": 0.045}, "spins along a": {"Fe": 0.046}}}, "structure": {"cell": {"a": 5.946}, "sites": [["Ti", "4a", 0, 0, 0], ["W", "4b", 0.5, 0.5, 0.5], ["Mn", "4c", 0.25, 0.25, 0.25], ["Fe", "4d", 0.75, 0.75, 0.75]], "relaxed_in": "r²SCAN", "starting_structure": "a calculated one from the Alexandria database"}, "ground_state": {"method": "r²SCAN", "program": "dft", "energy_above_hull_meV_per_atom": 124, "magnetic_order": "antiferromagnetic"}, "notes_on_the_results": {"notes": ["In the calculated order, spins are opposed in 2/3 of the Fe–Fe pairs at 4.20 Å and in none at 5.95 Å. The real crystal's pattern can be another.", "Spin–orbit coupling is added to the collinear state by second variation. In r²SCAN the spin moments within atomic spheres are Mn ±0.23, Fe ±1.60 μB.", "The easy axis is c. Spins at right angles to it, along a, cost 0.73 meV per magnetic atom more, so K = 2.23 MJ/m³, to within about 0.09 from the k-points and how they are summed. The order has less symmetry than the crystal, and this is for the domain whose spins are reversed by the shortest step along [011] and kept by that along [110].", "In meV per magnetic atom, the energy along a less that along c is made of +0.73 from spin–orbit coupling in second variation with smearing, +0.01 from removing the smearing and −0.01 from the dipolar fields between the atoms (without a sample's shape). Half the change in each element's spin–orbit energy is Ti +0.04, W +0.85, Mn −0.13, Fe −0.04. That splits what two elements cause together equally between them, and would add up to the first part if second order were exact.", "Orbital moments are means over a site's atoms, projected on orthogonalised (Löwdin) atomic orbitals, in second variation, and positive where parallel to the atom's spin.", "The dipolar part is summed over the spin density of the run without spin–orbit coupling. It leaves out each atom's field on itself, taking an atom to be all the points that lie nearest to it.", "In its projected form, r²SCAN sees the spin density only along the direction that is being tested, so a tilt of the spins away from that direction has no exchange field.", "The finest k-mesh has 4,536 points. The directions' energies are summed on it by tetrahedra, which have no smearing but converge more slowly with the k-mesh. The density, the spin and orbital moments and the elements' shares have a Gaussian smearing of 0.1 eV. The PAW data and the cutoff, of 561 eV, are the defaults of the DFT code."]}, "run_times": {"this_property": ["r²SCAN single point (8 atoms, 567 k-points, spin-polarised): 18 s on 4 vCPUs (AMD EPYC).", "NumPy and SciPy, dipolar sum over the spin density: 2 s on 4 vCPUs (AMD EPYC).", "r²SCAN single point with force-theorem magnetic anisotropy, continued from the converged state (8 atoms, 567 k-points, 4,536-point k-mesh for the non-self-consistent bands, spin-polarised): 4.0 min on 4 vCPUs (AMD EPYC).", "Together these used 17 vCPU-minutes."]}}